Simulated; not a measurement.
{"formula": "Na9U3Si4O20F2", "space_group": "P2/m", "property": "refractive index and optical absorption", "method": {"name": "r²SCAN+U by independent particles, moved to HSE06's gap, without excitons, local fields, phonons or spin–orbit coupling", "program": "dft", "known_error": "We have no test on magnets, and in our tests on 54 other crystals with direct gaps over 1.2 eV, it missed the refractive index measured below the gap by 3% on average."}, "notes": ["Spin–orbit coupling, which is left out, splits a partly filled f shell, and may change the gap and this spectrum markedly.", "The onsets share the error of HSE06's gap. We have no test on such magnets, and in our tests on four magnetic dioxides of actinides HSE06 missed the measured gap by 0.3 eV on average.", "The remaining notes are on the crystal's structure and ground state.", "The ground state's moments on uranium are the spins alone, without the orbital moments that spin–orbit coupling brings. The real moments on uranium, and their order, may be quite different, or they may vanish.", "The ground state's band edges weren't searched for again with spin–orbit coupling, so its gap with that may be too wide. The ground state's two gaps alone don't show whether spin–orbit coupling has inverted the bands.", "In our tests on UO₂, CeO₂ and CeF₃, the gap in r²SCAN+U was about 1 to 3 eV too narrow (against the measured gaps in Chen and Kaltsoyannis, J. Phys. Chem. C 126, 11426, 2022; Lukens et al., Chemical Science, 2023; and Itoh et al., Journal of Luminescence, 2009).", "With spin–orbit coupling a gap in r²SCAN+U is usually too narrow, unless the bands are inverted, so it needn't be nearer the real one than the gap without.", "r²SCAN+U can choose the wrong magnetic order, or give one to a crystal that really has none."], "caution": "Some of these results are doubtful; see the notes after them.", "structure": {"cell": {"a": 5.866, "b": 7.391, "c": 11.81, "beta": 95.09}, "sites": [["Na", "1a", 0, 0, 0], ["Na", "2j", 0.5, 0.248, 0], ["Na", "2k", 0, 0.2727, 0.5], ["Na", "2l", 0.5, 0.274, 0.5], ["Na", "2n", 0.2826, 0.5, 0.721], ["U", "1b", 0, 0.5, 0], ["U", "2m", 0.2877, 0, 0.713], ["Si", "4o", 0.2022, 0.2828, 0.2366], ["O", "2m", 0.2638, 0, 0.5544], ["O", "2m", 0.3153, 0, 0.8706], ["O", "2n", 0.194, 0.5, 0.2597], ["O", "2n", 0.2612, 0.5, 0.9137], ["O", "4o", 0.0115, 0.206, 0.6984], ["O", "4o", 0.1745, 0.2517, 0.1013], ["O", "4o", 0.4481, 0.2158, 0.297], ["F", "2n", 0.2555, 0.5, 0.5334]], "relaxed_in": "r²SCAN+U (U = 1 eV on uranium)", "starting_structure": "a measured one from the Crystallography Open Database"}, "values": {"refractive_index_at_long_wavelengths": 1.69, "electronic_permittivity": 2.84, "refractive_index_at_589_nm": 1.71, "refractive_index_at_589_nm_by_polarisation": {"along b": 1.67, "at 32° from a": 1.71, "at 27° from c": 1.75}, "birefringence_at_long_wavelengths": 0.086, "birefringence_at_589_nm": 0.085, "abbe_number": null, "onset_of_direct_absorption_at_1_per_μm_eV": 4.46, "onset_above_band_gap_eV": 2.46, "onset_of_direct_absorption_at_10_per_μm_eV": 4.85, "direct_absorption_at_589_nm_per_μm": 0, "efficiency_of_an_ideal_solar_cell_0.5_μm_thick_by_direct_absorption_percent": 0.7}, "ground_state": {"method": "r²SCAN+U", "program": "dft", "energy_above_hull_meV_per_atom": 0, "magnetic_order": "ferromagnetic", "kind_of_order_is_decided_in_this_method": false}, "notes_on_the_results": {"notes": ["Every transition is moved up by 1.34 eV, which makes the least direct gap 2.01 eV, as in HSE06. That is also its band gap.", "The transition across r²SCAN+U's least direct gap, at Γ, is forbidden or nearly so: its Kane energy 2|p|²/m is under 0.01 eV. No transition at that point up to 3.0 eV higher has a mean Kane energy of 1 eV.", "Direct absorption that is under 1 per μm, but can still matter in a thick piece, begins at the least direct gap of 2.01 eV.", "Some polarisation reaches 1 per μm at 4.20 eV, but from 4.21 to 4.44 eV none does, and only at 4.88 eV do they all. The first polarisation lies along b and the last perpendicular to the ab plane, 90° apart. In between, the strongest absorption falls back to 0.32 per μm, at 4.36 eV.", "Up to 9 eV, the mean ε₂, smoothed, has peaks of 0.77 at 4.9 eV and 1.4 at 7.7 eV.", "The mean index rises by 0.0194 from 656 to 486 nm, for an Abbe number of 36.7, which doesn't count, since the crystal absorbs at or near those wavelengths.", "Sunlight (AM1.5G) offers 14.4 mA/cm² above the band gap of 2.01 eV, of which a film 500 nm thick on a mirror, with no reflection at its front, absorbs 0.5. With only the radiative loss of a perfect absorber with that gap, a film's efficiency would be 0.7%. That is as uncertain as the absorption near the edge.", "The shift exceeds the gap that it corrects, so the strength of the absorption near the edge is uncertain. Where that absorption is strong, the index is uncertain too, even at long wavelengths. In a magnet one shift for all transitions is crude, and those within an ion's own shell, which colour many such crystals, are missing. With uranium, spin–orbit coupling could lower the edge by anything from almost nothing to about 1.2 eV, depending on which states form it. If p, d or f levels of uranium form a band edge, spin–orbit coupling mixes them, which can brighten a weak or forbidden transition, though not one that parity forbids, and can shrink the spread between polarisations. r²SCAN+U misplaces the f levels of uranium, so the transitions from or to them are unreliable.", "A weaker band lies below the main absorption, and the onset at 1 per μm may be either's.", "The remaining notes are on the crystal's structure and ground state.", "The crystal's relaxation began in space group P-1 with 38 atoms in the primitive cell, and ended within 0.03 Å of the higher symmetry of space group P2/m.", "The magnetic order is undecided, since the lowest states are too close to rank with confidence."]}, "run_times": {"this_property": ["HSE06 single point with band energies, 2 runs (38 atoms, 18 k-points, bands at 7 k-points, spin-polarised): 10 to 12 min each on 32 vCPUs (AMD EPYC).", "PBEsol+U single point, 2 runs (38 atoms, 6 k-points, spin-polarised): 32 to 35 s each on 4 vCPUs (AMD EPYC).", "PBEsol+U search for the lowest filling of the orbitals (38 atoms, 6 k-points, spin-polarised, light settings): 2.5 min on 4 vCPUs (AMD EPYC).", "r²SCAN+U single point with independent-particle optics, 2 runs (38 atoms, 96 k-points, spin-polarised): 3.0 min (1 k-point for the optics, 84 empty bands) and 86 min (147 empty bands) on 16 vCPUs (AMD EPYC).", "Together these used 36 vCPU-hours."]}}